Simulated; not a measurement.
{"formula": "Na6Mg2(CO3)4(SO4)", "space_group": "Fd-3", "property": "refractive index and optical absorption", "method": {"name": "r²SCAN by independent particles, moved to HSE06's gap, without excitons, local fields, phonons or spin–orbit coupling", "program": "dft", "known_error": "In our tests on 54 crystals with direct gaps over 1.2 eV, it missed the refractive index measured below the gap by 3% on average, while Abbe numbers were about a quarter too high, and absorption near the edge was often only half the measured."}, "notes": ["The onsets share the error of HSE06's gap. In our tests on 19 crystals other than halides to which it gave over 6 eV, HSE06 missed the measured gap, mostly an edge of absorption, by 0.65 eV on average, and was usually too narrow.", "The remaining notes are on the crystal's structure and ground state.", "The gap in r²SCAN is typically 20 to 30% too narrow, by our tests."], "caution": "The crystal's structure or ground state is in some doubt; see the notes after the results.", "structure": {"origin_choice": 2, "cell": {"a": 13.843}, "sites": [["Na", "48f", 0.4074, 0.125, 0.125], ["Mg", "16c", 0, 0, 0], ["C", "32e", 0.218, 0.218, 0.218], ["S", "8b", 0.625, 0.625, 0.625], ["O", "32e", 0.437, 0.437, 0.437], ["O", "96g", 0.0172, 0.1031, 0.2759]], "relaxed_in": "r²SCAN", "starting_structure": "a measured one from the Crystallography Open Database"}, "values": {"refractive_index_at_long_wavelengths": 1.53, "electronic_permittivity": 2.33, "refractive_index_at_589_nm": 1.54, "abbe_number": 73, "onset_of_direct_absorption_at_1_per_μm_eV": 7.29, "onset_above_band_gap_eV": 0.71, "onset_of_direct_absorption_at_10_per_μm_eV": 8.63, "direct_absorption_at_589_nm_per_μm": 0, "efficiency_of_an_ideal_solar_cell_0.5_μm_thick_by_direct_absorption_percent": 0.0}, "measured": ["The measured refractive index is 1.508, for visible light (quoted by Fleischer et al., U.S. Geological Survey Bulletin 1627, 1984).", "An index that is measured with visible or near-infrared light lies above its long-wavelength limit, and the more so the nearer the light is to the gap.", "Measured: refractive index 1.508 (tychite, single crystal, at 589 nm, natural crystal, prism).", "Measured: refractive index 1.51 (tychite, at 589 nm)."], "ground_state": {"method": "r²SCAN", "program": "dft", "energy_above_hull_meV_per_atom": 0, "magnetic_order": "none"}, "notes_on_the_results": {"notes": ["Every transition is moved up by 1.29 eV, which makes the least direct gap 6.58 eV, as in HSE06. That is also its band gap.", "The transition across r²SCAN's least direct gap, at Γ, is forbidden or nearly so: its Kane energy 2|p|²/m is under 0.01 eV. The first transition at that point whose mean Kane energy is 1 eV or more lies 2.22 eV higher.", "Direct absorption that is under 1 per μm, but can still matter in a thick piece, begins at the least direct gap of 6.58 eV.", "Up to 14 eV, the mean ε₂, smoothed by 0.1 eV, has peaks of 4.8 at 9.4 eV, 1.7 at 11.5 eV and 1.5 at 12.8 eV.", "The remaining notes are on the crystal's structure and ground state.", "Learned potentials relaxed some other structures of this formula and put them higher, and DFT didn't calculate them, so one may still be lower."]}, "run_times": {"this_property": ["HSE06 single point (58 atoms, 2×2×2 k-mesh): 17 s on 16 vCPUs (AMD EPYC).", "r²SCAN single point with independent-particle optics (58 atoms, 3×3×3 k-mesh, 344 bands, k·p interpolation between the k-points): 99 s on 4 vCPUs (AMD EPYC).", "r²SCAN single point with independent-particle optics (58 atoms, 3×3×3 k-mesh, 1 k-point for the optics, 100 empty bands): 23 s on 16 vCPUs (AMD EPYC).", "Together these used 17 vCPU-minutes."]}}